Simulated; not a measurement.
{"step": "Hf(NH3)Cl4* → Hf(NH2)Cl4* + H*", "face": "HfN(100)", "about": "Part of a network of reactions for the thermal atomic layer deposition of HfN on itself. The slab was cut from the crystal at rev-vdW-DF2's lattice (a = 4.529 Å), and is 6.9 Å thick, with its lowest 50% of atoms held and Hf and N outermost. In rev-vdW-DF2 it had the lowest surface energy of 6 endings with the film's own formula, of 6 low-index faces that aren't polar, each in its smallest cell. In rev-vdW-DF2's tests of this slab with Cl, CO and an adatom, a finer k-mesh than the energies' moved an energy of adsorption by up to 0.02 eV (1.1%), a wider cell (where the site was the same) by 0.01 eV (0.6%), and more held layers by 0.07 eV (3.0%), where the percentages are of those energies' mean size. Its low work function can bring the program's warning of density in the vacuum, but 7.5 Å more vacuum moved the energies of NH₃, NH₂ and Br by at most 0.001 eV (0.1% of their binding). Vibrations are taken on a rigid slab, so by the reduced mass the stretch of a bond to one of its N, other than H's, can be a quarter or more too low.", "method": "Plane-wave PAW DFT in our DFT code. rev-vdW-DF2 made the structures and vibrations, from starts that learned potentials proposed, and r²SCAN+rVV10, optB88-vdW and RPBE are single points on those structures. optB88-vdW is close kin to rev-vdW-DF2, so their agreement shows little, and RPBE has no dispersion, so it binds large fragments too weakly. A star marks what is adsorbed. Each fragment is alone in its cell on a clean face, where a film that grows is crowded and rough. Energies are electronic, with no zero-point energy unless they say so. The slab is Hf40N40, with its lowest 40 atoms held, in a cell of 1.03 nm² by 25 Å, with a dipole correction. Its k-mesh is 2×2 shifted for structures and 3×3 for energies, which are extrapolated from a Gaussian smearing of 0.2 eV. Each energy had a search for lower electronic states. rev-vdW-DF2's also tested for a magnet, and the other methods have spin only where it found one. Wavenumbers are with the slab held still, so by the reduced mass the stretch of a bond to one of its atoms is too low, by up to about half where that atom is much the lighter. Reactants and products are each at their lowest found, and apart, from runs that aren't among those timed here. Atoms count as bonded within 1.22 times the sum of their covalent radii plus 0.1 Å, and hollows of different stacking aren't told apart.", "search": "The learned potential PET-MAD began 18 scans and 40 guesses with the bonds half made, and refined the lowest, which it also tried at 24 other places. Another learned potential climbed from 32 copies of the lowest tops. DFT tried 3 of the lowest paths, and a lower one may exist. Moves between sites and conformers are taken to be faster than the step. One calculator jumped between all these structures, which is the likely cause of any warning on its trajectory's energy.", "known_errors": ["Against 15 barriers of small molecules on Ru, Rh, Ir and NiAl, derived from measurements (three are those of functionals that match molecular beams, one of them RPBE), the mean absolute error was 0.41 eV (46% of the mean size) in rev-vdW-DF2, 0.50 (55%) in r²SCAN+rVV10, 0.35 (39%) in optB88-vdW and 0.16 (18%) in RPBE. On average rev-vdW-DF2 put the 7 from the gas 0.56 eV (77%) too low, the 5 splittings on the surface 0.29 eV (31%) too low and the 3 recombinations 0.28 eV (22%) too high. In rev-vdW-DF2, 29 differences between them of over 0.2 eV (0.87 on average) were 58% off, and 86% had the right sign. So rev-vdW-DF2 missed our pass mark (0.2 eV and 25%, with differences under 50% off and 85% right in sign). RPBE met it. Trends between faces are barely tested. No measured case had a halogen, a precursor or a large ligand, or was on Mo or a silicide.", "In all 26 whole reactions that were checked against tabulated enthalpies (of metal halides, carbonyls and RuO₄), all four methods put the way from the gaseous precursor to the film too far uphill, by a mean 1.6 to 1.9 eV a molecule (47% to 57% of the mean size). Their spread doesn't show this error, and how it's shared among the steps is unknown.", "A random 162 steps were searched again on PET-MAD alone, about three times as hard and from another seed. In rev-vdW-DF2 its top was over 0.1 eV lower (about 14% of a typical barrier) in 24, and that much higher in 11. Only 10 of the lower ones were converged saddles that lead to the products, and those were at most 0.5 eV lower.", "As a test of the program alone, VASP made r²SCAN+rVV10 single points on the same structures for 1099 steps of smaller fragments without spin. Its barriers differed from our DFT code's by a mean 0.004 eV (0.6% of their mean size), and by at most 0.03."], "outcome": "The top is a saddle that was converged on DFT's forces, with a negative curvature along its mode. DFT relaxations from its two sides gave the structures before and after it. Those could stop at 0.05 eV/Å, so either may be a shelf and no true minimum.", "top_above_the_reactants_eV": {"rev-vdW-DF2": 1.67, "r²SCAN+rVV10": 1.73, "optB88-vdW": 1.73, "RPBE": 1.72, "range": "0.06 eV, 4% of their mean size (0.06 eV without RPBE)"}, "reaction_energy_eV": {"rev-vdW-DF2": -0.52, "r²SCAN+rVV10": -0.82, "optB88-vdW": -0.68, "RPBE": -0.68, "range": "0.30 eV, 44% of their mean size (0.30 eV without RPBE)", "signs": "agree"}, "rates": {"about": "By transition-state theory, at kT/h over the highest in free energy of the top and the two sides, with no tunnelling, diffusion or count of equivalent paths. Where two fragments meet, a constant is per site, and is to be multiplied by both coverages. The adsorbate's atoms vibrate harmonically on a rigid slab, with imaginary modes and those under 50 cm⁻¹ raised to that, which understates the entropy of what is loosely bound.", "°C": [200, 300, 400], "forward": {"rev-vdW-DF2_zero_point_change_to_the_top_eV": -0.16, "rev-vdW-DF2_prefactor_over_the_top_at_300_°C_per_s": "1.0e+12", "log10_rate_constant_per_s": {"rev-vdW-DF2": [-4.1, -1.3, 0.7], "r²SCAN+rVV10": [-4.8, -1.8, 0.2], "optB88-vdW": [-4.7, -1.8, 0.3], "RPBE": [-4.7, -1.8, 0.3], "range": [0.7, 0.5, 0.5], "range_without_RPBE": [0.7, 0.5, 0.5]}}, "backward": {"rev-vdW-DF2_zero_point_change_to_the_top_eV": 0.02, "rev-vdW-DF2_prefactor_over_the_top_at_300_°C_per_s": "5.0e+12", "log10_rate_constant_per_s": {"rev-vdW-DF2": [-10.9, -6.8, -3.9], "r²SCAN+rVV10": [-14.7, -9.9, -6.5], "optB88-vdW": [-13.2, -8.7, -5.5], "RPBE": [-13.1, -8.6, -5.5], "range": [3.8, 3.1, 2.6], "range_without_RPBE": [3.8, 3.1, 2.6]}}}, "in_rev-vdW-DF2": {"apart": {"Hf(NH3)Cl4*": "Hf to 4 Hf and 1 N; Cl to 1 Hf (×4)", "Hf(NH2)Cl4*": "Hf to 4 Hf and 1 N; Cl to 1 Hf (×3); N to 1 Hf", "H*": "H to 1 Hf"}, "along_the_path": {"before": {"eV_against_the_top_on_the_structures_mesh": -0.59, "parting_N6–H9_Å": 1.04, "bonded": "Hf to 4 Hf and 1 N; Cl to 1 Hf (×3); N to 1 Hf"}, "top": {"eV_against_the_top_on_the_structures_mesh": 0.0, "parting_N6–H9_Å": 1.39, "bonded": "Hf to 4 Hf and 1 N; Cl to 1 Hf (×3); N to 1 Hf; H to 1 Hf"}, "after": {"eV_against_the_top_on_the_structures_mesh": -0.72, "parting_N6–H9_Å": 2.44, "bonded": "Hf to 4 Hf and 1 N; Cl to 1 Hf (×3); N to 1 Hf; H to 1 N"}}, "at_the_top": {"bonds_to_the_slab_Å": {"Hf1–N(s)": [2.24], "Hf1–Hf(s)": [3.15, 3.3, 3.3, 3.4], "Cl3–Hf(s)": [2.57], "Cl4–Hf(s)": [2.6], "Cl5–Hf(s)": [2.57], "N6–Hf(s)": [2.31], "H9–Hf(s)": [2.11]}, "own_bonds_Å": {"Hf1–Cl2": 2.43, "Hf1–Cl3": 2.52, "Hf1–Cl4": 2.52, "Hf1–Cl5": 2.52, "Hf1–N6": 2.49, "N6–H7": 1.03, "N6–H8": 1.03}, "bader_charge_e": -0.78, "bader_charges_e": {"Hf1": 2.08, "Cl2": -0.66, "Cl3": -0.69, "Cl4": -0.69, "Cl5": -0.69, "N6": -1.27, "H7": 0.38, "H8": 0.38, "H9": 0.4}, "work_function_eV": {"clean": 2.87, "with_it": 4.37}, "d_band_centre_of_the_bonded_atoms_when_clean_eV": 1.44, "largest_move_of_a_slab_atom_Å": 0.15, "wavenumbers_cm-1": "1463i 56 64 77 81 105 109 124 125 133 202 223 226 256 261 267 298 329 446 501 671 795 1264 1456 1525 3332 3403", "structure_Å": "Hf1 0.00 0.00 2.31; Cl2 0.23 0.46 4.68; Cl3 2.23 -1.16 2.52; Cl4 -1.12 -2.24 2.58; Cl5 -2.27 1.08 2.52; N6 1.11 2.22 2.16; H7 1.92 1.99 2.75; H8 0.46 2.73 2.76; H9 1.60 3.20 1.31; Hf(s) -1.11 -2.22 -0.01; Hf(s) 0.90 1.80 -0.11; Hf(s) -2.15 0.85 -0.04; Hf(s) 1.96 -1.21 -0.04; N(s) -0.10 -0.20 0.08"}}, "run_times": ["a search for a fragment's poses with the learned potential PET-MAD (89 atoms): 410 s on 16 vCPUs (AMD EPYC).", "a search for a step's saddles with the learned potential PET-MAD (89 atoms): 1,875 s on 16 vCPUs (AMD EPYC).", "rev-vdW-DF2 search for a saddle and its ends in our DFT code, with the learned potential PET-MAD choosing the steps (89 atoms): 1,596 s on 16 vCPUs (Intel Xeon).", "rev-vdW-DF2 relaxation of a slab in our DFT code (80 atoms): 41 s on 16 vCPUs (AMD EPYC).", "rev-vdW-DF2 single point on a slab in our DFT code, with a search for lower electronic states, 3 runs (80 to 89 atoms): 50 to 641 s each on 16 vCPUs (AMD EPYC, Intel Xeon).", "r²SCAN+rVV10 single point on a slab in our DFT code, with a search for lower electronic states, 2 runs (80 to 89 atoms): 185 to 390 s each on 16 vCPUs (AMD EPYC, Intel Xeon).", "optB88-vdW single point on a slab in our DFT code, with a search for lower electronic states, 2 runs (80 to 89 atoms): 68 to 157 s each on 16 vCPUs (AMD EPYC, Intel Xeon).", "RPBE single point on a slab in our DFT code, with a search for lower electronic states, 2 runs (80 to 89 atoms): 60 to 62 s each on 16 vCPUs (AMD EPYC, Intel Xeon).", "searches for saddles and their ends with a learned potential, and not DFT (89 atoms): 19 s on one shared H100.", "rev-vdW-DF2 force constants of an adsorbate by finite differences in our DFT code, 2 runs (89 atoms): 444 to 952 s each on 16 vCPUs (AMD EPYC, Intel Xeon)."]}